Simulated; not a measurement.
{"formula": "Cs2CuNi3F12", "space_group": "R-3m", "property": "relaxed structure and formation energy", "method": {"name": "r²SCAN+U (U = 3 eV on Cu and 2.4 eV on Ni)", "program": "dft", "known_error": "On oxides, oxysalts and halides of mono- and divalent Cu in our tests, each left out of the fit of its elements' energies, it missed measured formation enthalpies by 0.02 eV per atom on average. Its competing phases and elements may have used any of our builds. Put on one zero, their energies agreed within 0.13 meV per atom in nine of ten, but about one magnetic run in fifty ended in another state."}, "notes": ["A learned potential took the relaxation's first steps, and DFT finished it. No distortion of lower symmetry was looked for, except any that an order of spins or orbitals brings, so the crystal may be unstable against one.", "The hull is built from a list of measured and predicted phases of these elements, in the same method. Most of those were relaxed by a learned potential and then loosely by DFT, which in a few left the potential's cell as it was.", "The energies of the metals with a U, and of O₂, F₂ and Cl₂, each have a shift that is fitted to measured formation enthalpies.", "In our tests on fluorides of Cr and Co, the method favoured the metal's higher valence by about 0.2 eV per metal atom, which bears on the energy above the hull.", "A label such as F1 counts that element's sites, in the structure's order.", "The formation energy is relative to bcc Cs, Cu's fitted energy, Ni's fitted energy and F₂'s fitted energy.", "Our list of phases has no other structure of this formula, so none was compared.", "r²SCAN+U can choose the wrong magnetic order, or give one to a crystal that really has none."], "caution": "Some of these results are doubtful; see the notes after them.", "values": {"formation_energy_eV_per_atom": -2.317, "energy_above_hull_meV_per_atom": 0, "band_gap_eV": 0.0, "states_at_fermi_level_per_eV_per_atom": 0.03, "unenhanced_sommerfeld_coefficient_mJ_per_K2_per_mol_of_atoms": 0.06, "density_g_per_cm3": 4.63, "volume_Å3_per_atom": 14.62, "magnetic_order": "ferrimagnetic", "kind_of_order_is_decided_in_this_method": true, "net_moment_μB_per_formula_unit": 3.0, "dimensions_of_bonding": 3, "is_polar": false, "nearest_neighbours_Å": {"Cu–F": 1.89, "Ni–F": 1.92, "Cs–F": 3.12}, "neighbours": {"Cs": "18 F (6 at 3.12 to 3.13 and 12 at 3.62 to 3.67 Å)", "Cu": "6 F at 1.89 Å [CuF₆ octahedron]", "Ni": "6 F (4 at 1.92 and 2 at 1.98 Å) [NiF₆ octahedron]", "F1": "1 Cu at 1.89 Å, 1 Ni at 1.98 Å (Cu–F–Ni 139°) and 3 Cs (1 at 3.13 and 2 at 3.62 Å)", "F2": "2 Ni at 1.92 Å (137° apart) and 1 Cs at 3.12 Å"}, "shortest_distances_of_other_pairs_Å": {"Ni–Ni": 3.57, "Cu–Ni": 3.63}, "lowest_mixture_of_other_formulas": [{"formula": "CsNi2F6", "space_group": "Fd-3m", "share_of_atoms": 0.5, "formation_energy_eV_per_atom": -2.367, "structure_is_from": "the Materials Project"}, {"formula": "CsCuNiF6", "space_group": "Imma", "share_of_atoms": 0.5, "formation_energy_eV_per_atom": -2.249, "structure_is_from": "the Materials Project"}], "energy_above_that_mixture_meV_per_atom": -9}, "structure": {"cell": {"a": 7.138, "c": 17.896}, "sites": [["Cs", "6c", 0, 0, 0.3748], ["Cu", "3a", 0, 0, 0], ["Ni", "9d", 0.5, 0, 0.5], ["F", "18h", 0.1267, 0.8733, 0.9406], ["F", "18h", 0.1286, 0.8714, 0.1903]], "relaxed_in": "r²SCAN+U (U = 3 eV on Cu and 2.4 eV on Ni)", "before_relaxation": {"source": "a calculated one from the Alexandria database", "space_group": "R-3m", "cell": {"a": 7.254, "c": 18.096}, "sites": [["Cs", "6c", 0, 0, 0.3766], ["Cu", "3a", 0, 0, 0], ["Ni", "9d", 0.5, 0, 0.5], ["F", "18h", 0.1282, 0.8718, 0.9422], ["F", "18h", 0.1297, 0.8703, 0.1908]]}}, "notes_on_the_results": {"notes": ["The states at the Fermi level are averaged over about 0.1 eV. Its bands overlap so little that this average may be what gives it most of them, so they and the Sommerfeld coefficient are only rough.", "Through its 6 F, Cu shares corners with 6 Ni. Through its 6 F, Ni shares corners with 2 Cu and 4 Ni (Ni–F–Ni 137°). That count leaves out Cs.", "The relaxed crystal is itself among the listed phases, one from Alexandria.", "Occupations of the d shells' natural orbitals, out of 1 for each spin, with U = 3 eV on Cu and 2.4 eV on Ni: Cu, majority 0.99 × 5 and minority 0.99 × 3, 0.44 × 2; Ni, majority 1.00 × 3, 0.97, 0.85 and minority 1.00 × 3, 0.15, 0.13.", "The electrons with a U may settle in several states, and this is the lowest that a search found in this cell.", "Any gap is under 0.05 eV, as the valence and conduction bands touch or nearly do. They are at most 0.01 eV apart.", "The crystal comes out as a metal with its U, which suits insulators: a U favours moments, and an order of charges or orbitals that would open a gap can be missed."]}, "run_times": {"relaxation_and_ground_state": ["The learned potential PET-OMat, first guess at the structure, which DFT may not use (18 atoms): 12 s on 4 vCPUs (AMD EPYC).", "r²SCAN+U single point, 15 runs (18 atoms): from 7 s (4×4×4 k-mesh, light settings) to 45 s (50 k-points, spin-polarised) on 4 vCPUs, summing to 4.0 min.", "r²SCAN+U single point, 9 runs (spin-polarised): from 10 s (18 atoms, 6×6×6 k-mesh) to 30 s (36 atoms, 32 k-points, light settings) on 16 vCPUs, summing to 3.1 min.", "r²SCAN+U search for the lowest filling of the orbitals, 2 runs (18 atoms, 2×2×2 k-mesh, spin-polarised, light settings): 17 to 95 s each on 4 vCPUs.", "r²SCAN+U relaxation, 2 runs (18 atoms, 4×4×4 k-mesh, spin-polarised, 5 steps): 12 to 14 s each on 16 vCPUs.", "r²SCAN+U single point with band energies, 5 runs (18 atoms, 196 k-points, spin-polarised): from 9 s (bands at 13 k-points) to 70 s (bands at 362 k-points) on 16 vCPUs, summing to 2.0 min.", "Together these used 1.9 vCPU-hours."]}}